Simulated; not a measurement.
{"formula": "Li2SO4·H2O", "space_group": "P2_1", "property": "the electronic and static permittivities, Born charges and optical vibrations at Γ", "method": {"name": "the dielectric response, starting from the crystal as relaxed in RPBE", "program": "our DFT code", "run_in": "RPBE", "as_run": ["Our DFT code calculated the response to a field and the vibrations at Γ by perturbation theory in RPBE, for the relaxed crystal."], "by_quantity": ["birefringence: RPBE, of the electrons alone, at long wavelengths; in size", "refractive index: RPBE, of the electrons alone, at long wavelengths"], "in_general": "Perturbation theory gives the electronic permittivity and, except in most magnets, the Born charges. Where it can't take the ground state's functional, another stands in. Harmonic vibrations give the ions' part. Against measurements, r²SCAN's electronic permittivity was typically 5% off (HSE06's 2%), at worst 31% high or 66% low, and the top frequency 3%. Across 120 crystals, r²SCAN's static permittivity was typically 4% off below 20, and 21% above. Our DFT code gives the electrons' response and force constants. A repeat uses VASP. Our own scripts take slopes where runs give only forces or Berry phases, impose symmetry and sum rules, find the modes, and apply Gonze and Lee's formulas."}, "notes": ["Our DFT code calculated the response to a field and the vibrations at Γ by perturbation theory in RPBE, for the relaxed crystal."], "values": {"electronic_permittivity": 2.14, "static_permittivity": 5.6, "refractive_index": 1.464, "birefringence": 0.027, "lowest_optical_vibration_at_Γ_in_cm⁻¹": 79, "highest_vibration_at_Γ_without_the_longitudinal_shift_in_cm⁻¹": 3620, "highest_vibration_at_Γ_with_the_longitudinal_shift_in_cm⁻¹": 3626}, "structure": {"cell": {"a": 5.684, "b": 5.044, "c": 8.454, "beta": 107.49}, "sites": [["Li", "2a", 0.0582, 0, 0.3956], ["Li", "2a", 0.1978, 0.5155, 0.0044], ["H", "2a", 0.4605, 0.8677, 0.3158], ["H", "2a", 0.4938, 0.604, 0.5566], ["S", "2a", 0.2016, 0.0201, 0.7915], ["O", "2a", 0.0726, 0.1309, 0.6218], ["O", "2a", 0.0939, 0.147, 0.9157], ["O", "2a", 0.1578, 0.7256, 0.7895], ["O", "2a", 0.4063, 0.9457, 0.405], ["O", "2a", 0.4707, 0.0807, 0.8345]], "relaxed_in": "RPBE", "starting_structure": "a measured one from the Crystallography Open Database"}, "notes_on_the_results": {"notes": ["Electronic permittivity ε∞, with the ions held: 2.18 along b, and from 2.10 to 2.15 in the plane of a and c, with a mean of 2.14. Well below the gap and above the vibrations, the mean gives a refractive index of 1.464, and the birefringence is 0.027.", "Born charges in e, as means over directions, with their range over an element's sites: Li +1.07 to +1.12, H +0.45 to +0.49, S +3.23, O −1.38 to −0.89.", "Static permittivity, with the ions free and the cell held: 6.84 along b, and from 4.51 to 5.49 in the plane of a and c, with a mean of 5.61. Of the 3.47 that the ions add to the mean, 0.49 comes from the vibration at 290 cm⁻¹ (kinetic energy 84% Li and 15% O), 0.43 from that at 118 cm⁻¹ (86% O and 10% H) and 0.35 from that at 334 cm⁻¹ (80% Li and 17% O). The lowest vibration that adds 0.1 or more is at 79 cm⁻¹ (84% O), and adds 0.21. The polar vibrations' mean frequency, weighted by what each adds and taken over inverse squares, is 173 cm⁻¹.", "Optical vibrations at Γ, without the longitudinal shift, run from 79 to 3620 cm⁻¹, and number 57. The lowest one's kinetic energy is 84% O, and the highest one's 93% H. With the field that a long polar wave brings, the highest frequency in any direction is 3626 cm⁻¹."]}, "run_times": {"this_calculation": ["Our DFT code, RPBE DFPT Γ-point phonons, permittivity and Born charges with their ground state (20 atoms, 36 k-points): 66 s on 16 vCPUs (AMD EPYC)."]}}